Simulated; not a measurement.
{"formula": "ReAl6", "space_group": "Cmcm", "property": "surface energy and work function", "of": {"face": "(0 0 1)", "termination": "half a plane of Al, with Al at 0.90 Å beneath it as cut"}, "method": {"name": "r²SCAN on a slab", "program": "dft"}, "notes": ["The cut leaves half of one plane on each side, and a face that ends in a whole plane can have very different values.", "The cut breaks 40.1 Al–Al (2.51 to 2.96 Å) and 8.0 Re–Al (2.63 Å) bonds per nm², for the two new faces together.", "The slab is bare and stoichiometric. A learned potential (PET-OMat) chose its cut and starting positions, from which r²SCAN relaxed it.", "The values leave out spin–orbit coupling."], "caution": "Some of these results are doubtful; see the notes after them.", "values": {"surface_energy_J_per_m2": null, "work_function_eV": null}, "structure": {"cell": {"a": 7.592, "b": 6.573, "c": 8.99}, "sites": [["Re", "4c", 0, 0.0425, 0.25], ["Al", "8e", 0.1754, 0, 0], ["Al", "8f", 0, 0.3675, 0.1004], ["Al", "8g", 0.1808, 0.7078, 0.25]], "relaxed_in": "r²SCAN", "starting_structure": "a calculated one from the Materials Project", "slab": {"atoms": 56, "thickness_A": 18.0, "surface_cell": {"a": 5.02, "b": 10.04, "gamma": 81.8}}}, "ground_state": {"method": "r²SCAN", "program": "dft", "energy_above_hull_meV_per_atom": 15, "magnetic_order": "none"}, "notes_on_the_results": {"notes": ["More than 3.5 Å below the face, neighbouring atoms move 0.7 Å against each other as the slab relaxes, so it may no longer be a piece of this crystal. So its figures are unreliable, and none is given as a value."], "on_the_method": {"known_error": "None applies, since it gives no value."}}, "run_times": {"this_property": ["The learned potential PET-OMat, first guess at the structure, which DFT may not use (14 atoms): 7 s on 4 vCPUs (AMD EPYC).", "The learned potential PET-OMat, screening and relaxations of candidate slabs, 3 runs (at most 112 atoms): from 71 s (1 face) to 8.8 min (12 faces) on 16 vCPUs (AMD EPYC), summing to 12 min.", "r²SCAN relaxation in a fixed cell, 5 runs (cell with vacuum): from 36 s (42 atoms, 40 k-points, 5 steps) to 68 s (56 atoms, 32 k-points, 8 steps) on 16 vCPUs (AMD EPYC), summing to 3.9 min.", "r²SCAN single point, 9 runs: from 13 s (14 atoms, 968 k-points) to 54 s (56 atoms, 66 k-points, cell with vacuum) on 16 vCPUs (AMD EPYC), summing to 5.0 min.", "Together these used 5.5 vCPU-hours.", "These runs were for 5 cuts of its faces together."]}}